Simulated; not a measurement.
{"formula": "C27H33N3O5", "space_group": "P1", "property": "relaxed structure and formation energy", "method": {"name": "r²SCAN+rVV10", "program": "dft", "known_error": "On molecular and organic crystals with hydrogen in our tests, none with a Hubbard U, it put 14 formation energies 0.1 eV per atom below their measured enthalpies, and made volumes 5% too small, on average. Its competing phases and elements may have used any of our builds. Put on one zero, their energies agreed within 0.13 meV per atom in nine of ten, but about one magnetic run in fifty ended in another state."}, "notes": ["The hull is built from a list of measured and predicted phases of these elements, in the same method. Most of those were relaxed by a learned potential and then loosely by DFT, which in a few left the potential's cell as it was.", "The formation energy leaves out zero-point energy, which matters with so much hydrogen, and in our tests those of compounds rich in N–H bonds lay 0.06 to 0.19 eV per atom below their measured enthalpies.", "The cohesive energy is relative to free atoms, and not to free molecules.", "An organic compound can lie far above the hull and still keep, since its bonds change only over high barriers.", "The groups are judged by their atoms' distances, and leave out bonds to metals.", "A label such as C1 counts that element's sites, in the structure's order.", "The formation energy is relative to graphite, H₂ molecules, O₂ molecules and N₂ molecules.", "Our list of phases has no other structure of this formula, so none was compared.", "In a crystal of molecules, the gap in r²SCAN+rVV10 was typically 35 to 45% narrower than by G₀W₀ in our tests."], "structure": {"cell": {"a": 6.879, "b": 8.108, "c": 10.691, "alpha": 93.68, "beta": 106.44, "gamma": 96.58}, "sites": [["C", "1a", 0, 0, 0], ["C", "1a", -0.0171, 0.5777, 0.4741], ["C", "1a", 0.0123, 0.5588, 0.0054], ["C", "1a", 0.0304, 0.4709, 0.5914], ["C", "1a", 0.0722, 0.3362, 0.3997], ["C", "1a", 0.096, 0.6285, 0.8101], ["C", "1a", 0.096, 0.3207, 0.5325], ["C", "1a", 0.1477, 0.8125, 0.8662], ["C", "1a", 0.1352, 0.2257, 0.3199], ["C", "1a", 0.2, 0.567, 0.7116], ["C", "1a", 0.1938, 0.1919, 0.5884], ["C", "1a", 0.2316, 0.0963, 0.3783], ["C", "1a", 0.2648, 0.0794, 0.5124], ["C", "1a", 0.381, 0.95, 0.5669], ["C", "1a", 0.4259, 0.7363, 0.2675], ["C", "1a", 0.4638, 0.8967, 0.3577], ["C", "1a", 0.4735, 0.8636, 0.4956], ["C", "1a", 0.4908, 0.2936, 0.0743], ["C", "1a", 0.6313, 0.4319, 0.5308], ["C", "1a", 0.6585, 0.0032, 0.3532], ["C", "1a", 0.7365, 0.6245, 0.8261], ["C", "1a", 0.7904, 0.7763, 0.0582], ["C", "1a", 0.7962, 0.9596, 0.0295], ["C", "1a", 0.8293, 0.2823, 0.7083], ["C", "1a", 0.8323, 0.4424, 0.6399], ["C", "1a", 0.8652, 0.6044, 0.7319], ["C", "1a", 0.8863, 0.6987, 0.9609], ["H", "1a", 0.1259, 0.0364, 0.0895], ["H", "1a", 0.1198, 0.2455, 0.2186], ["H", "1a", 0.204, 0.431, 0.9294], ["H", "1a", 0.2235, 0.1778, 0.692], ["H", "1a", 0.2823, 0.6725, 0.6811], ["H", "1a", 0.3097, 0.4844, 0.7546], ["H", "1a", 0.296, 0.652, 0.2758], ["H", "1a", 0.3426, 0.1449, 0.913], ["H", "1a", 0.3932, 0.9287, 0.6678], ["H", "1a", 0.3956, 0.766, 0.166], ["H", "1a", 0.4425, 0.199, 0.1319], ["H", "1a", 0.4664, 0.4149, 0.1134], ["H", "1a", 0.568, 0.7709, 0.5363], ["H", "1a", 0.5024, 0.4139, 0.5714], ["H", "1a", 0.5624, 0.674, 0.2924], ["H", "1a", 0.654, 0.2967, 0.0847], ["H", "1a", 0.6247, 0.7098, 0.7934], ["H", "1a", 0.6213, 0.5443, 0.4803], ["H", "1a", 0.6117, 0.3263, 0.458], ["H", "1a", 0.646, 0.028, 0.2524], ["H", "1a", 0.6362, 0.7139, 0.0461], ["H", "1a", 0.6538, 0.5063, 0.8388], ["H", "1a", 0.6839, 0.1216, 0.4132], ["H", "1a", 0.6688, 0.9735, 0.9442], ["H", "1a", 0.7126, 0.2752, 0.7599], ["H", "1a", 0.7903, 0.9382, 0.39], ["H", "1a", 0.788, 0.0417, 0.1118], ["H", "1a", 0.7906, 0.1736, 0.6359], ["H", "1a", 0.849, 0.7052, 0.6679], ["H", "1a", 0.8838, 0.7672, 0.1584], ["H", "1a", 0.9759, 0.2715, 0.7783], ["H", "1a", 0.9739, 0.5229, 0.2755], ["H", "1a", 0.9998, 0.0958, 0.933], ["O", "1a", 0.0024, 0.4777, 0.0976], ["O", "1a", 0.2752, 0.9194, 0.8454], ["O", "1a", 0.2895, -0.0152, 0.3003], ["O", "1a", 0.3718, 0.2651, 0.9396], ["O", "1a", 0.9379, 0.7188, 0.4751], ["N", "1a", -0.0061, 0.4835, 0.3662], ["N", "1a", 0.0242, 0.8404, 0.9393], ["N", "1a", 0.1258, 0.5318, 0.9244]], "relaxed_in": "r²SCAN+rVV10", "before_relaxation": {"source": "a measured one from the Crystallography Open Database", "space_group": "P1", "cell": {"a": 7.017, "b": 8.275, "c": 10.757, "alpha": 93.96, "beta": 106.28, "gamma": 95.69}, "sites": [["C", "1a", 0, 0, 0], ["C", "1a", 0.0003, 0.5874, 0.4766], ["C", "1a", 0.021, 0.5692, 0.0044], ["C", "1a", 0.046, 0.4821, 0.5933], ["C", "1a", 0.0931, 0.3507, 0.4031], ["C", "1a", 0.1023, 0.6368, 0.8102], ["C", "1a", 0.1152, 0.3351, 0.5346], ["C", "1a", 0.148, 0.8166, 0.8655], ["C", "1a", 0.1554, 0.2416, 0.3238], ["C", "1a", 0.2085, 0.5767, 0.7133], ["C", "1a", 0.2097, 0.2069, 0.5894], ["C", "1a", 0.2487, 0.1135, 0.3817], ["C", "1a", 0.2783, 0.0957, 0.5139], ["C", "1a", 0.3866, 0.9624, 0.5665], ["C", "1a", 0.4323, 0.7556, 0.2676], ["C", "1a", 0.4716, 0.9106, 0.3592], ["C", "1a", 0.475, 0.8759, 0.4957], ["C", "1a", 0.5015, 0.2999, 0.0714], ["C", "1a", 0.6551, 0.4417, 0.5291], ["C", "1a", 0.666, 0.0097, 0.3595], ["C", "1a", 0.7486, 0.6304, 0.8244], ["C", "1a", 0.7955, 0.7807, 0.055], ["C", "1a", 0.8004, 0.9604, 0.0282], ["C", "1a", 0.8486, 0.2962, 0.7079], ["C", "1a", 0.8507, 0.4534, 0.6398], ["C", "1a", 0.877, 0.6114, 0.7311], ["C", "1a", 0.8922, 0.7046, 0.9584], ["H", "1a", 0.1076, 0.0331, 0.0795], ["H", "1a", 0.1358, 0.2532, 0.2359], ["H", "1a", 0.219, 0.4737, 0.9394], ["H", "1a", 0.2276, 0.195, 0.6771], ["H", "1a", 0.279, 0.6685, 0.6864], ["H", "1a", 0.3049, 0.5053, 0.753], ["H", "1a", 0.3178, 0.6883, 0.2759], ["H", "1a", 0.3487, 0.1716, 0.9204], ["H", "1a", 0.3936, 0.9378, 0.6507], ["H", "1a", 0.4072, 0.783, 0.1796], ["H", "1a", 0.4731, 0.2126, 0.1204], ["H", "1a", 0.4793, 0.4012, 0.111], ["H", "1a", 0.5415, 0.7907, 0.5314], ["H", "1a", 0.5435, 0.4235, 0.5636], ["H", "1a", 0.547, 0.6974, 0.2891], ["H", "1a", 0.6385, 0.3058, 0.0705], ["H", "1a", 0.6483, 0.7021, 0.7922], ["H", "1a", 0.6492, 0.5417, 0.4887], ["H", "1a", 0.6502, 0.3527, 0.4657], ["H", "1a", 0.6595, 0.0337, 0.2724], ["H", "1a", 0.6592, 0.73, 0.0396], ["H", "1a", 0.6812, 0.5252, 0.8323], ["H", "1a", 0.6857, 0.1099, 0.4147], ["H", "1a", 0.6897, 0.9754, 0.954], ["H", "1a", 0.7468, 0.2929, 0.7519], ["H", "1a", 0.7755, 0.9482, 0.3915], ["H", "1a", 0.7939, 0.029, 0.1035], ["H", "1a", 0.8211, 0.2031, 0.6443], ["H", "1a", 0.8554, 0.7008, 0.6755], ["H", "1a", 0.8711, 0.7699, 0.1439], ["H", "1a", 0.9766, 0.2943, 0.7701], ["H", "1a", 0.9796, 0.5242, 0.2924], ["H", "1a", 0.9944, 0.0854, 0.9421], ["O", "1a", 0.0145, 0.493, 0.0978], ["O", "1a", 0.2727, 0.9212, 0.846], ["O", "1a", 0.3058, 0.0028, 0.3027], ["O", "1a", 0.3736, 0.2703, 0.9415], ["O", "1a", 0.9536, 0.7255, 0.4779], ["N", "1a", 0.0146, 0.496, 0.3703], ["N", "1a", 0.0248, 0.844, 0.9374], ["N", "1a", 0.1331, 0.5425, 0.9248]]}}, "values": {"formation_energy_eV_per_atom": -0.218, "energy_above_hull_meV_per_atom": 150, "cohesive_energy_eV_per_atom": 4.83, "band_gap_eV": 3.06, "gap_is_direct": true, "least_direct_gap_eV": 3.06, "density_g_per_cm3": 1.41, "volume_Å3_per_atom": 8.31, "magnetic_order": "none", "covalent_groups_of_non_metals_per_formula_unit": {"C26H29N3O4": 1, "CH4O": 1}, "dimensions_of_bonding": 0, "is_polar": true, "nearest_neighbours_Å": {"H–O": 0.98, "H–N": 1.02, "C–H": 1.08, "C–O": 1.22, "C–N": 1.33, "C–C": 1.34}, "neighbours": {"C1": "2 H at 1.09 Å (109° apart), 1 N at 1.46 Å and 1 C at 1.53 Å (N–C–C 102°)", "C2, C3 and C8": "1 O at 1.22 to 1.24 Å, 1 N at 1.33 to 1.37 Å (O–C–N 125 to 126°) and 1 C at 1.53 to 1.55 Å", "C4 and C25": "4 C at 1.51 to 1.59 Å", "C5": "2 C at 1.38 and 1.40 Å and 1 N at 1.39 Å", "C6 and C27": "1 N at 1.47 to 1.48 Å and 3 C at 1.52 to 1.55 Å", "C7 and C13": "3 C at 1.38 to 1.51 Å", "C9, C11 and C14": "1 H at 1.08 Å and 2 C at 1.34 to 1.44 Å (C–C–C 117 to 121°)", "C10, C21, C22 and C23": "2 H at 1.09 Å (108° apart) and 2 C at 1.52 to 1.56 Å (C–C–C 103 to 108°)", "C12": "1 O at 1.36 Å and 2 C at 1.39 and 1.41 Å", "C15, C19, C20 and C24": "3 H at 1.09 Å and 1 C at 1.52 to 1.53 Å", "C16": "1 O at 1.47 Å and 3 C (1 at 1.50 and 2 at 1.52 Å)", "C17": "1 H at 1.08 Å and 2 C at 1.34 and 1.50 Å (C–C–C 122°)", "C18": "3 H at 1.09 Å and 1 O at 1.43 Å", "C26": "1 H at 1.09 Å and 3 C (1 at 1.53, 1 at 1.54 and 1 at 1.55 Å)", "H1, H2, H4, H5, H6, H7, H9, H10, H11, H12, H13, H14, H15, H16, H17, H18, H19, H20, H21, H22, H23, H24, H25, H26, H27, H28, H29, H30, H31 and H33": "1 C at 1.08 to 1.09 Å", "H3 and H32": "1 N at 1.02 Å, facing 1 O at 1.86 to 1.98 Å (N–H···O 147 to 174°)", "H8": "1 O at 0.98 Å, facing 1 O at 1.88 Å (O–H···O 174°)", "O1, O2 and O5": "1 C at 1.22 to 1.24 Å", "O3": "2 C at 1.36 and 1.47 Å (119° apart)", "O4": "1 H at 0.98 Å and 1 C at 1.43 Å", "N1 and N3": "1 H at 1.02 Å and 2 C at 1.34 to 1.47 Å (C–N–C 111 to 117°)", "N2": "3 C (1 at 1.33, 1 at 1.46 and 1 at 1.48 Å)"}, "lowest_mixture_of_other_formulas": [{"formula": "C", "share_of_atoms": 0.346}, {"formula": "NH3·H2O", "space_group": "Pbca", "share_of_atoms": 0.309, "formation_energy_eV_per_atom": -0.675}, {"formula": "CH4", "space_group": "I-43m", "share_of_atoms": 0.257, "formation_energy_eV_per_atom": -0.258, "structure_is_from": "the Materials Project"}, {"formula": "H2O", "space_group": "R-3", "share_of_atoms": 0.088, "formation_energy_eV_per_atom": -1.067, "structure_is_from": "the Materials Project"}], "energy_above_that_mixture_meV_per_atom": 150}, "measured": ["Measured at 100 K: a = 7.017 Å, b = 8.275 Å, c = 10.757 Å, α = 93.96°, β = 106.28° and γ = 95.69° (Li et al., The Journal of organic chemistry, 2018; COD 4035543). The relaxed volume is 4.8% smaller. In the measured cell, the relaxed fractional coordinates put every atom but H within 0.11 Å of its measured place, and every H within 0.28 Å. A measured place of H is often rough, above all where it was found with X-rays, which hardly see H and put it too near the atom that it is bonded to."], "notes_on_the_results": {"notes": ["DFT reaches this structure both by itself and after a learned potential has taken the relaxation's first steps. No distortion of lower symmetry was looked for, except any that an order of spins or orbitals brings, so the crystal may be unstable against one.", "The strongest bonds, judged by their lengths, form separate C₂₆H₂₉O₄N₃ and CH₄O groups, and the shortest contact between those is H–H at 1.86 Å. That joins two of one kind of part, and not parts of different kinds. Between atoms other than H it is O–O at 2.85 Å.", "No moments survive from a start with parallel spins.", "The band gap is direct, at the zone-boundary point k = (−0.5, 0.5, 0.5). The valence bands are as high at the zone-boundary point k = (0.5, −0.5, 0), to within 0.01 eV. Here k is in the reciprocal axes of the conventional cell."]}, "run_times": {"relaxation_and_ground_state": ["The learned potential PET-MAD, first guess at the structure, which DFT may not use (68 atoms): 64 s on 4 vCPUs (AMD EPYC).", "r²SCAN+rVV10 single point, 2 runs (68 atoms, 18 k-points, spin-polarised): 23 to 71 s each on 16 vCPUs.", "r²SCAN+rVV10 relaxation, 3 runs (68 atoms): from 37 s (12 k-points, 15 steps) to 47 s (18 k-points, 12 steps) on 16 vCPUs (AMD EPYC), summing to 2.1 min.", "r²SCAN+rVV10 single point with band energies, 2 runs (68 atoms, 18 k-points): 23 s (bands at 33 k-points) and 42 s (bands at 77 k-points) on 16 vCPUs (AMD EPYC).", "Together these used 80 vCPU-minutes."]}}